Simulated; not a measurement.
{"material": "amorphous Ti₀.₈Hf₀.₂O₁.₂₂N₀.₅₂ on GaN", "family": "amorphous insulators on GaN and silicon carbide", "design": {"channel": "GaN", "host": "Ti", "guest": "Hf", "share": 0.2, "nitrogen": 0.3}, "what": "one periodic stack of amorphous Ti₀.₈Hf₀.₂O₁.₂₂N₀.₅₂ and GaN(0001), with two interfaces", "formula": "Ga120Hf8Ti33H18N144O55", "method": "Quenched from the melt with the learned potential PET-MAD, and partly relaxed in r²SCAN with the channel's inner planes held. The barriers use this stack's line-up, HSE06 edges for the channel, and dielectric-dependent PBE0 edges for the vibrating glass. The channel is two mirrored halves, whose backs are capped with hydrogen and face each other across a gap.", "check_against_measurements": {"summary": "Barriers for holes were compared with 18 photoemission values from three groups, mostly of simple oxides on GaN. A change of insulator within one group's values was 0.63 eV off, against 1.03 eV for predicting no change, but among the metal oxides alone it was hardly better than predicting no change. Barriers for electrons failed the same check (1.6 eV off, no better than no change), and oxynitrides, the interface's own dipole and the other properties are unchecked.", "properties": {"barrier for holes": {"bar": "missed, with an error in a change of 0.63 eV, where 0.5 was allowed and predicting no change gives 1.03", "least_change_taken_as_resolved": "0.65 eV"}}, "failed": {"barrier for electrons": "an error in a change of 1.63 eV, against a bar of 0.50 and 1.60 for predicting no change"}}, "known_limit": "Against 12 measured cases on GaN and SiC, ten of this method's conduction edges were within about 0.8 eV, as often high as low. MgO's was about 3 eV too low, and that of an oxide of Al and Ti 1.5 eV too high. So a change in the barrier for electrons between insulators was no better than predicting none.", "caveats": ["By our own rule, a cell is partly crystallised if its cations' strongest Bragg peak is over half a perfect crystal's. Glassy ones have 0.15 to 0.4 of it, and some lie between.", "The hybrid's gaps of these glasses can miss those of real films by about 2 eV either way. Silica's is 9.9 eV against a measured 8.9 (Afanas'ev and Stesmans, 2000), and MgO's barriers on GaN are 2.3 eV for holes and 0.1 for electrons, against a measured 1.2 and 2.8 (Supardan and colleagues, 2019)."], "against_photoemission": "This very pair wasn't compared. In the check's TiO₂ on GaN, the insulator's conduction edge over the channel's valence edge is 0.53 eV above one group's measured value, and the barrier for holes is 0.34 eV above one group's measured value. Nitrogen moves the valence edge, and this design may miss by another amount.", "quench_ps": 13.8, "partly_crystallised": false, "strongest_bragg_peak_of_the_cations": 0.303, "barriers_ev": {"electrons": 0.06, "holes": 0.166}, "r2scan_gap_at_one_k_point_ev": 1.853, "largest_force_left_ev_angstrom": 0.06, "structure_from_learned_potential": {"lattice_angstrom": [[9.567, 5.524, 0.0], [-9.567, 5.524, 0.0], [0.0, 0.0, 44.109]], "sites_fractional": [["Ga", 0.0027, 0.5052, 0.6337], ["Ga", 0.1706, 0.8359, 0.637], ["Ga", 0.0015, 0.0003, 0.6366], ["Ga", 0.1688, 0.335, 0.636], ["Ga", 0.3335, 0.6651, 0.6344], ["Ga", 0.3355, 0.1633, 0.6361], ["Ga", 0.4965, 0.4929, 0.6374], ["Ga", 0.6654, 0.829, 0.636], ["Ga", 0.499, 0.9969, 0.635], ["Ga", 0.6711, 0.3381, 0.6346], ["Ga", 0.8325, 0.6668, 0.6378], ["Ga", 0.8347, 0.1664, 0.6345], ["N", 0.1703, 0.6717, 0.62], ["N", 0.3348, 0.9997, 0.6208], ["N", 0.1701, 0.1675, 0.6222], ["N", 0.3348, 0.4969, 0.6211], ["N", 0.5018, 0.8314, 0.6209], ["N", 0.5001, 0.3306, 0.6215], ["N", 0.663, 0.6617, 0.6228], ["N", 0.8326, 0.9971, 0.6215], ["N", 0.6681, 0.1681, 0.622], ["N", 0.8336, 0.5037, 0.6202], ["N", 0.0006, 0.8328, 0.6223], ["N", 0.0011, 0.3339, 0.6217], ["Ga", 0.1675, 0.6682, 0.5766], ["Ga", 0.333, 0.9997, 0.5769], ["Ga", 0.1673, 0.1667, 0.5775], ["Ga", 0.3338, 0.4994, 0.5771], ["Ga", 0.5003, 0.8328, 0.5769], ["Ga", 0.4997, 0.3331, 0.5772], ["Ga", 0.6662, 0.6656, 0.5778], ["Ga", 0.8333, 0.999, 0.5771], ["Ga", 0.6667, 0.167, 0.5771], ["Ga", 0.8333, 0.5011, 0.5767], ["Ga", 0.0002, 0.8328, 0.5779], ["Ga", 0.0006, 0.3336, 0.577], ["N", 0.0, 0.5, 0.5627], ["N", 0.1667, 0.8333, 0.5627], ["N", 0.0, 0.0, 0.5627], ["N", 0.1667, 0.3333, 0.5627], ["N", 0.3333, 0.6667, 0.5627], ["N", 0.3333, 0.1667, 0.5627], ["N", 0.5, 0.5, 0.5627], ["N", 0.6667, 0.8333, 0.5627], ["N", 0.5, 0.0, 0.5627], ["N", 0.6667, 0.3333, 0.5627], ["N", 0.8333, 0.6667, 0.5627], ["N", 0.8333, 0.1667, 0.5627], ["Ga", 0.0, 0.5, 0.5183], ["Ga", 0.1667, 0.8333, 0.5183], ["Ga", 0.0, 0.0, 0.5183], ["Ga", 0.1667, 0.3333, 0.5183], ["Ga", 0.3333, 0.6667, 0.5183], ["Ga", 0.3333, 0.1667, 0.5183], ["Ga", 0.5, 0.5, 0.5183], ["Ga", 0.6667, 0.8333, 0.5183], ["Ga", 0.5, 0.0, 0.5183], ["Ga", 0.6667, 0.3333, 0.5183], ["Ga", 0.8333, 0.6667, 0.5183], ["Ga", 0.8333, 0.1667, 0.5183], ["N", 0.1667, 0.6667, 0.5038], ["N", 0.3333, 1.0, 0.5038], ["N", 0.1667, 0.1667, 0.5038], ["N", 0.3333, 0.5, 0.5038], ["N", 0.5, 0.8333, 0.5038], ["N", 0.5, 0.3333, 0.5038], ["N", 0.6667, 0.6667, 0.5038], ["N", 0.8333, 1.0, 0.5038], ["N", 0.6667, 0.1667, 0.5038], ["N", 0.8333, 0.5, 0.5038], ["N", 0.0, 0.8333, 0.5038], ["N", 1.0, 0.3333, 0.5038], ["Ga", 0.1667, 0.6667, 0.4595], ["Ga", 0.3333, 1.0, 0.4595], ["Ga", 0.1667, 0.1667, 0.4595], ["Ga", 0.3333, 0.5, 0.4595], ["Ga", 0.5, 0.8333, 0.4595], ["Ga", 0.5, 0.3333, 0.4595], ["Ga", 0.6667, 0.6667, 0.4595], ["Ga", 0.8333, 1.0, 0.4595], ["Ga", 0.6667, 0.1667, 0.4595], ["Ga", 0.8333, 0.5, 0.4595], ["Ga", 0.0, 0.8333, 0.4595], ["Ga", 1.0, 0.3333, 0.4595], ["N", 0.0, 0.5, 0.4449], ["N", 0.1667, 0.8333, 0.4449], ["N", 0.0, 0.0, 0.4449], ["N", 0.1667, 0.3333, 0.4449], ["N", 0.3333, 0.6667, 0.4449], ["N", 0.3333, 0.1667, 0.4449], ["N", 0.5, 0.5, 0.4449], ["N", 0.6667, 0.8333, 0.4449], ["N", 0.5, 0.0, 0.4449], ["N", 0.6667, 0.3333, 0.4449], ["N", 0.8333, 0.6667, 0.4449], ["N", 0.8333, 0.1667, 0.4449], ["Ga", 0.0, 0.5, 0.4006], ["Ga", 0.1667, 0.8333, 0.4006], ["Ga", 0.0, 0.0, 0.4006], ["Ga", 0.1667, 0.3333, 0.4006], ["Ga", 0.3333, 0.6667, 0.4006], ["Ga", 0.3333, 0.1667, 0.4006], ["Ga", 0.5, 0.5, 0.4006], ["Ga", 0.6667, 0.8333, 0.4006], ["Ga", 0.5, 0.0, 0.4006], ["Ga", 0.6667, 0.3333, 0.4006], ["Ga", 0.8333, 0.6667, 0.4006], ["Ga", 0.8333, 0.1667, 0.4006], ["N", 0.1667, 0.6667, 0.3861], ["N", 0.3333, 1.0, 0.3861], ["N", 0.1667, 0.1667, 0.3861], ["N", 0.3333, 0.5, 0.3861], ["N", 0.5, 0.8333, 0.3861], ["N", 0.5, 0.3333, 0.3861], ["N", 0.6667, 0.6667, 0.3861], ["N", 0.8333, 1.0, 0.3861], ["N", 0.6667, 0.1667, 0.3861], ["N", 0.8333, 0.5, 0.3861], ["N", 0.0, 0.8333, 0.3861], ["N", 1.0, 0.3333, 0.3861], ["H", 0.3333, 1.0, 0.3629], ["H", 0.1667, 0.1667, 0.3629], ["H", 0.3333, 0.5, 0.3629], ["H", 0.5, 0.8333, 0.3629], ["H", 0.6667, 0.6667, 0.3629], ["H", 0.6667, 0.1667, 0.3629], ["H", 0.8333, 0.5, 0.3629], ["H", 0.0, 0.8333, 0.3629], ["H", 1.0, 0.3333, 0.3629], ["Ga", 0.9975, 0.501, 0.9981], ["Ga", 0.1607, 0.8329, 0.0017], ["Ga", 0.9932, 0.0004, 0.9995], ["Ga", 0.1597, 0.3335, 1.0], ["Ga", 0.331, 0.6682, 0.9986], ["Ga", 0.3249, 0.1649, 0.0008], ["Ga", 0.493, 0.4958, 0.9997], ["Ga", 0.6572, 0.83, 0.9983], ["Ga", 0.4909, 0.001, 0.0015], ["Ga", 0.6648, 0.3295, 0.9973], ["Ga", 0.8291, 0.6682, 0.9992], ["Ga", 0.8277, 0.1651, 0.0004], ["N", 0.1645, 0.6675, 0.0146], ["N", 0.3252, 0.0003, 0.0157], ["N", 0.1601, 0.1671, 0.0149], ["N", 0.3288, 0.4999, 0.0144], ["N", 0.4949, 0.8344, 0.0143], ["N", 0.4978, 0.3305, 0.013], ["N", 0.6596, 0.6634, 0.0138], ["N", 0.8236, 0.9965, 0.0145], ["N", 0.6612, 0.1645, 0.0145], ["N", 0.8286, 0.4988, 0.0131], ["N", 0.9954, 0.8354, 0.0151], ["N", 0.9936, 0.334, 0.0146], ["Ga", 0.1667, 0.6663, 0.0586], ["Ga", 0.3322, 0.0, 0.0595], ["Ga", 0.1655, 0.1666, 0.0588], ["Ga", 0.3329, 0.5002, 0.0586], ["Ga", 0.4997, 0.8331, 0.0585], ["Ga", 0.5006, 0.3332, 0.0581], ["Ga", 0.666, 0.6665, 0.0583], ["Ga", 0.8318, 0.9993, 0.0585], ["Ga", 0.6665, 0.1668, 0.0587], ["Ga", 0.8329, 0.4997, 0.0578], ["Ga", 0.9993, 0.8338, 0.0589], ["Ga", 0.9994, 0.3338, 0.0586], ["N", 0.0, 0.5, 0.0734], ["N", 0.1667, 0.8333, 0.0734], ["N", 0.0, 0.0, 0.0734], ["N", 0.1667, 0.3333, 0.0734], ["N", 0.3333, 0.6667, 0.0734], ["N", 0.3333, 0.1667, 0.0734], ["N", 0.5, 0.5, 0.0734], ["N", 0.6667, 0.8333, 0.0734], ["N", 0.5, 0.0, 0.0734], ["N", 0.6667, 0.3333, 0.0734], ["N", 0.8333, 0.6667, 0.0734], ["N", 0.8333, 0.1667, 0.0734], ["Ga", 0.0, 0.5, 0.1178], ["Ga", 0.1667, 0.8333, 0.1178], ["Ga", 0.0, 0.0, 0.1178], ["Ga", 0.1667, 0.3333, 0.1178], ["Ga", 0.3333, 0.6667, 0.1178], ["Ga", 0.3333, 0.1667, 0.1178], ["Ga", 0.5, 0.5, 0.1178], ["Ga", 0.6667, 0.8333, 0.1178], ["Ga", 0.5, 0.0, 0.1178], ["Ga", 0.6667, 0.3333, 0.1178], ["Ga", 0.8333, 0.6667, 0.1178], ["Ga", 0.8333, 0.1667, 0.1178], ["N", 0.1667, 0.6667, 0.1323], ["N", 0.3333, 1.0, 0.1323], ["N", 0.1667, 0.1667, 0.1323], ["N", 0.3333, 0.5, 0.1323], ["N", 0.5, 0.8333, 0.1323], ["N", 0.5, 0.3333, 0.1323], ["N", 0.6667, 0.6667, 0.1323], ["N", 0.8333, 1.0, 0.1323], ["N", 0.6667, 0.1667, 0.1323], ["N", 0.8333, 0.5, 0.1323], ["N", 0.0, 0.8333, 0.1323], ["N", 1.0, 0.3333, 0.1323], ["Ga", 0.1667, 0.6667, 0.1766], ["Ga", 0.3333, 1.0, 0.1766], ["Ga", 0.1667, 0.1667, 0.1766], ["Ga", 0.3333, 0.5, 0.1766], ["Ga", 0.5, 0.8333, 0.1766], ["Ga", 0.5, 0.3333, 0.1766], ["Ga", 0.6667, 0.6667, 0.1766], ["Ga", 0.8333, 1.0, 0.1766], ["Ga", 0.6667, 0.1667, 0.1766], ["Ga", 0.8333, 0.5, 0.1766], ["Ga", 0.0, 0.8333, 0.1766], ["Ga", 1.0, 0.3333, 0.1766], ["N", 0.0, 0.5, 0.1912], ["N", 0.1667, 0.8333, 0.1912], ["N", 0.0, 0.0, 0.1912], ["N", 0.1667, 0.3333, 0.1912], ["N", 0.3333, 0.6667, 0.1912], ["N", 0.3333, 0.1667, 0.1912], ["N", 0.5, 0.5, 0.1912], ["N", 0.6667, 0.8333, 0.1912], ["N", 0.5, 0.0, 0.1912], ["N", 0.6667, 0.3333, 0.1912], ["N", 0.8333, 0.6667, 0.1912], ["N", 0.8333, 0.1667, 0.1912], ["Ga", 0.0, 0.5, 0.2355], ["Ga", 0.1667, 0.8333, 0.2355], ["Ga", 0.0, 0.0, 0.2355], ["Ga", 0.1667, 0.3333, 0.2355], ["Ga", 0.3333, 0.6667, 0.2355], ["Ga", 0.3333, 0.1667, 0.2355], ["Ga", 0.5, 0.5, 0.2355], ["Ga", 0.6667, 0.8333, 0.2355], ["Ga", 0.5, 0.0, 0.2355], ["Ga", 0.6667, 0.3333, 0.2355], ["Ga", 0.8333, 0.6667, 0.2355], ["Ga", 0.8333, 0.1667, 0.2355], ["N", 0.1667, 0.6667, 0.25], ["N", 0.3333, 1.0, 0.25], ["N", 0.1667, 0.1667, 0.25], ["N", 0.3333, 0.5, 0.25], ["N", 0.5, 0.8333, 0.25], ["N", 0.5, 0.3333, 0.25], ["N", 0.6667, 0.6667, 0.25], ["N", 0.8333, 1.0, 0.25], ["N", 0.6667, 0.1667, 0.25], ["N", 0.8333, 0.5, 0.25], ["N", 0.0, 0.8333, 0.25], ["N", 1.0, 0.3333, 0.25], ["H", 0.3333, 1.0, 0.2732], ["H", 0.1667, 0.1667, 0.2732], ["H", 0.3333, 0.5, 0.2732], ["H", 0.5, 0.8333, 0.2732], ["H", 0.6667, 0.6667, 0.2732], ["H", 0.6667, 0.1667, 0.2732], ["H", 0.8333, 0.5, 0.2732], ["H", 0.0, 0.8333, 0.2732], ["H", 1.0, 0.3333, 0.2732], ["O", 0.8332, 0.1417, 0.6778], ["O", 0.1638, 0.565, 0.8958], ["O", 0.6827, 0.3789, 0.6767], ["Ti", 0.1752, 0.6673, 0.6963], ["N", 0.6212, 0.4644, 0.8512], ["N", 0.471, 0.7485, 0.8999], ["Ti", 0.1168, 0.2864, 0.7657], ["Ti", 0.1805, 0.5224, 0.9388], ["N", 0.1832, 0.6851, 0.7784], ["Ti", 0.8563, 0.5156, 0.6986], ["Ti", 0.5937, 0.1007, 0.833], ["N", 0.6342, 0.8019, 0.9547], ["Ti", 0.3137, 0.3124, 0.935], ["Ti", 0.1885, 0.8683, 0.7675], ["N", 0.1474, 0.3322, 0.9564], ["O", 0.4723, 0.6134, 0.7265], ["O", 0.4884, 0.906, 0.8517], ["Ti", 0.9857, 0.1698, 0.9381], ["Ti", 0.9931, 0.5172, 0.7547], ["Ti", 0.7965, 0.6602, 0.7693], ["N", 0.8233, 0.6802, 0.6815], ["O", 0.157, 0.3347, 0.8109], ["O", 0.3318, 0.347, 0.8542], ["Hf", 0.1802, 0.5371, 0.8114], ["O", 0.3599, 0.0237, 0.7501], ["Ti", 0.9873, 0.671, 0.9395], ["O", 0.8369, 0.1808, 0.9575], ["N", 0.8319, 0.8124, 0.7355], ["O", 0.0287, 0.399, 0.778], ["O", 0.0265, 0.1977, 0.857], ["O", 0.0063, 0.6696, 0.7263], ["Ti", 0.0245, 0.5915, 0.8689], ["O", 0.3215, 0.8151, 0.7253], ["Hf", 0.04, 0.0312, 0.8789], ["O", 0.6706, 0.0007, 0.7342], ["O", 0.3265, 0.5732, 0.8449], ["O", 0.5061, 0.8045, 0.7738], ["O", 0.4733, 0.4514, 0.6798], ["O", 0.6409, 0.7257, 0.8511], ["O", 0.6724, 0.5444, 0.7342], ["O", 0.3755, 0.1588, 0.6787], ["O", 0.8629, 0.5381, 0.7806], ["O", 0.2994, 0.1536, 0.9582], ["O", 0.6719, 0.2938, 0.9563], ["O", 0.662, 0.6533, 0.9091], ["Ti", 0.3388, 0.7798, 0.8758], ["Ti", 0.9671, 0.985, 0.7627], ["Hf", 0.6547, 0.8877, 0.878], ["N", 0.9856, 0.142, 0.739], ["O", 0.4606, 0.4671, 0.957], ["N", 0.0269, 0.5322, 0.9553], ["Ti", 0.7343, 0.4283, 0.8179], ["O", 0.8944, 0.2641, 0.9013], ["Hf", 0.0106, 0.8502, 0.7024], ["O", 0.8622, 0.3995, 0.7286], ["N", 0.3436, 0.6726, 0.9548], ["O", 0.1487, 0.9766, 0.9066], ["O", 0.2503, 0.9426, 0.8026], ["O", 0.3364, 0.5526, 0.7827], ["O", 0.6636, 0.8308, 0.6799], ["N", 0.1675, 0.7424, 0.8485], ["Ti", 0.0904, 0.8529, 0.8288], ["Ti", 0.8122, 0.8382, 0.9385], ["O", 0.164, 0.0506, 0.8406], ["O", 0.9426, 0.8411, 0.8532], ["Ti", 0.2972, 0.4975, 0.7036], ["O", 0.4552, 0.3023, 0.7388], ["N", 0.6396, 0.6013, 0.792], ["O", 0.6137, 0.3213, 0.7866], ["O", 0.1571, 0.3255, 0.6792], ["Hf", 0.5003, 0.5402, 0.8311], ["O", 0.4481, 0.9955, 0.9602], ["Ti", 0.3276, 0.686, 0.755], ["O", 0.9934, 0.8164, 0.7886], ["Ti", 0.7215, 0.2129, 0.9275], ["N", 0.9983, 0.5389, 0.6748], ["N", 0.852, 0.6995, 0.9567], ["O", 0.5933, 0.0764, 0.7906], ["Ti", 0.5249, 0.1856, 0.7575], ["N", 0.3368, 0.888, 0.9074], ["O", 0.1098, 0.9506, 0.7397], ["Hf", 0.4739, 0.4774, 0.76], ["N", 0.3029, 0.6271, 0.6758], ["O", 0.818, 0.9587, 0.7863], ["O", 0.2629, 0.3588, 0.7402], ["O", 0.6329, 0.0233, 0.9142], ["N", 0.5046, 0.9804, 0.6777], ["Ti", 0.5084, 0.6366, 0.9302], ["N", 0.9603, 0.0114, 0.9574], ["Ti", 0.6596, 0.9619, 0.7743], ["Ti", 0.5226, 0.2896, 0.8754], ["O", 0.4696, 0.1523, 0.8464], ["O", 0.7419, 0.0607, 0.8495], ["O", 0.6552, 0.2749, 0.8949], ["O", 0.1512, 0.8388, 0.9582], ["O", 0.3974, 0.3537, 0.7991], ["Ti", 0.3715, 0.9854, 0.7037], ["N", 0.1932, 0.8603, 0.6807], ["O", 0.0392, 0.434, 0.8483], ["O", 0.3285, 0.4713, 0.9108], ["O", 0.1257, 0.1299, 0.7838], ["N", 0.8457, 0.9372, 0.8993], ["Ti", 0.6632, 0.9922, 0.6944], ["N", 0.1799, 0.5425, 0.7272], ["O", 0.8899, 0.5874, 0.8399], ["N", 0.0105, 0.016, 0.6795], ["O", 0.5692, 0.1816, 0.7182], ["N", 0.9322, 0.6401, 0.8985], ["N", 0.7579, 0.289, 0.8351], ["Hf", 0.1953, 0.3979, 0.8743], ["Ti", 0.466, 0.8724, 0.9338], ["Ti", 0.0051, 0.163, 0.6967], ["O", 0.1341, 0.217, 0.9061], ["Ti", 0.8805, 0.2421, 0.8598], ["O", 0.4001, 0.2602, 0.906], ["Ti", 0.6936, 0.6972, 0.7089], ["Ti", 0.5103, 0.3145, 0.6983], ["Ti", 0.271, 0.9867, 0.9339], ["Ti", 0.2382, 0.2291, 0.8197], ["Hf", 0.7845, 0.6595, 0.8718]]}, "structure_after_r2scan": {"lattice_angstrom": [[9.567, 5.524, 0.0], [-9.567, 5.524, 0.0], [0.0, 0.0, 44.109]], "sites_fractional": [["Ga", 0.0048, 0.5056, 0.6344], ["Ga", 0.1734, 0.8368, 0.6372], ["Ga", 0.0038, 0.0015, 0.6369], ["Ga", 0.1714, 0.3351, 0.6363], ["Ga", 0.3358, 0.6654, 0.6351], ["Ga", 0.3381, 0.1641, 0.6364], ["Ga", 0.4987, 0.4936, 0.6378], ["Ga", 0.6678, 0.8294, 0.6364], ["Ga", 0.5013, 0.9973, 0.6359], ["Ga", 0.6738, 0.3395, 0.6348], ["Ga", 0.8345, 0.6676, 0.6383], ["Ga", 0.8375, 0.167, 0.6347], ["N", 0.1724, 0.6717, 0.6203], ["N", 0.3381, 0.0009, 0.621], ["N", 0.1727, 0.1683, 0.6223], ["N", 0.3368, 0.4975, 0.6214], ["N", 0.5041, 0.8322, 0.6212], ["N", 0.5024, 0.3314, 0.6216], ["N", 0.665, 0.6623, 0.6229], ["N", 0.8345, 0.9977, 0.6216], ["N", 0.6703, 0.1686, 0.6224], ["N", 0.8367, 0.5048, 0.6205], ["N", 0.0029, 0.8338, 0.6226], ["N", 0.0038, 0.3346, 0.6219], ["Ga", 0.1677, 0.6682, 0.5769], ["Ga", 0.3335, 0.9998, 0.5771], ["Ga", 0.1677, 0.1669, 0.5777], ["Ga", 0.334, 0.4995, 0.5773], ["Ga", 0.5006, 0.833, 0.5772], ["Ga", 0.4999, 0.3332, 0.5774], ["Ga", 0.6664, 0.6657, 0.578], ["Ga", 0.8334, 0.999, 0.5773], ["Ga", 0.6668, 0.1669, 0.5774], ["Ga", 0.8338, 0.5014, 0.5769], ["Ga", 0.0004, 0.8329, 0.578], ["Ga", 0.0009, 0.3339, 0.5772], ["N", 0.0, 0.5, 0.5627], ["N", 0.1667, 0.8333, 0.5627], ["N", 0.0, 0.0, 0.5627], ["N", 0.1667, 0.3333, 0.5627], ["N", 0.3333, 0.6667, 0.5627], ["N", 0.3333, 0.1667, 0.5627], ["N", 0.5, 0.5, 0.5627], ["N", 0.6667, 0.8333, 0.5627], ["N", 0.5, 0.0, 0.5627], ["N", 0.6667, 0.3333, 0.5627], ["N", 0.8333, 0.6667, 0.5627], ["N", 0.8333, 0.1667, 0.5627], ["Ga", 0.0, 0.5, 0.5183], ["Ga", 0.1667, 0.8333, 0.5183], ["Ga", 0.0, 0.0, 0.5183], ["Ga", 0.1667, 0.3333, 0.5183], ["Ga", 0.3333, 0.6667, 0.5183], ["Ga", 0.3333, 0.1667, 0.5183], ["Ga", 0.5, 0.5, 0.5183], ["Ga", 0.6667, 0.8333, 0.5183], ["Ga", 0.5, 0.0, 0.5183], ["Ga", 0.6667, 0.3333, 0.5183], ["Ga", 0.8333, 0.6667, 0.5183], ["Ga", 0.8333, 0.1667, 0.5183], ["N", 0.1667, 0.6667, 0.5038], ["N", 0.3333, 1.0, 0.5038], ["N", 0.1667, 0.1667, 0.5038], ["N", 0.3333, 0.5, 0.5038], ["N", 0.5, 0.8333, 0.5038], ["N", 0.5, 0.3333, 0.5038], ["N", 0.6667, 0.6667, 0.5038], ["N", 0.8333, 1.0, 0.5038], ["N", 0.6667, 0.1667, 0.5038], ["N", 0.8333, 0.5, 0.5038], ["N", 0.0, 0.8333, 0.5038], ["N", 1.0, 0.3333, 0.5038], ["Ga", 0.1667, 0.6667, 0.4595], ["Ga", 0.3333, 1.0, 0.4595], ["Ga", 0.1667, 0.1667, 0.4595], ["Ga", 0.3333, 0.5, 0.4595], ["Ga", 0.5, 0.8333, 0.4595], ["Ga", 0.5, 0.3333, 0.4595], ["Ga", 0.6667, 0.6667, 0.4595], ["Ga", 0.8333, 1.0, 0.4595], ["Ga", 0.6667, 0.1667, 0.4595], ["Ga", 0.8333, 0.5, 0.4595], ["Ga", 0.0, 0.8333, 0.4595], ["Ga", 1.0, 0.3333, 0.4595], ["N", 0.0, 0.5, 0.4449], ["N", 0.1667, 0.8333, 0.4449], ["N", 0.0, 0.0, 0.4449], ["N", 0.1667, 0.3333, 0.4449], ["N", 0.3333, 0.6667, 0.4449], ["N", 0.3333, 0.1667, 0.4449], ["N", 0.5, 0.5, 0.4449], ["N", 0.6667, 0.8333, 0.4449], ["N", 0.5, 0.0, 0.4449], ["N", 0.6667, 0.3333, 0.4449], ["N", 0.8333, 0.6667, 0.4449], ["N", 0.8333, 0.1667, 0.4449], ["Ga", 0.0, 0.5, 0.4006], ["Ga", 0.1667, 0.8333, 0.4006], ["Ga", 0.0, 0.0, 0.4006], ["Ga", 0.1667, 0.3333, 0.4006], ["Ga", 0.3333, 0.6667, 0.4006], ["Ga", 0.3333, 0.1667, 0.4006], ["Ga", 0.5, 0.5, 0.4006], ["Ga", 0.6667, 0.8333, 0.4006], ["Ga", 0.5, 0.0, 0.4006], ["Ga", 0.6667, 0.3333, 0.4006], ["Ga", 0.8333, 0.6667, 0.4006], ["Ga", 0.8333, 0.1667, 0.4006], ["N", 0.1667, 0.6667, 0.3861], ["N", 0.3333, 1.0, 0.3861], ["N", 0.1667, 0.1667, 0.3861], ["N", 0.3333, 0.5, 0.3861], ["N", 0.5, 0.8333, 0.3861], ["N", 0.5, 0.3333, 0.3861], ["N", 0.6667, 0.6667, 0.3861], ["N", 0.8333, 1.0, 0.3861], ["N", 0.6667, 0.1667, 0.3861], ["N", 0.8333, 0.5, 0.3861], ["N", 0.0, 0.8333, 0.3861], ["N", 1.0, 0.3333, 0.3861], ["H", 0.3333, 1.0, 0.3629], ["H", 0.1667, 0.1667, 0.3629], ["H", 0.3333, 0.5, 0.3629], ["H", 0.5, 0.8333, 0.3629], ["H", 0.6667, 0.6667, 0.3629], ["H", 0.6667, 0.1667, 0.3629], ["H", 0.8333, 0.5, 0.3629], ["H", 0.0, 0.8333, 0.3629], ["H", 1.0, 0.3333, 0.3629], ["Ga", 0.0002, 0.502, 0.9984], ["Ga", 0.163, 0.8339, 0.002], ["Ga", 0.9953, 0.0018, 0.9989], ["Ga", 0.1628, 0.3353, 0.0004], ["Ga", 0.3336, 0.6691, 0.9991], ["Ga", 0.3276, 0.1658, 0.0007], ["Ga", 0.4951, 0.4962, 0.0], ["Ga", 0.6602, 0.8304, 0.9984], ["Ga", 0.4934, 0.0013, 0.0015], ["Ga", 0.6667, 0.3292, 0.9977], ["Ga", 0.8316, 0.6687, 0.9994], ["Ga", 0.8307, 0.1667, 0.0011], ["N", 0.1669, 0.6688, 0.0147], ["N", 0.3278, 0.0013, 0.0155], ["N", 0.1625, 0.1678, 0.0147], ["N", 0.3317, 0.501, 0.0147], ["N", 0.4981, 0.8355, 0.0144], ["N", 0.4999, 0.3308, 0.0132], ["N", 0.6619, 0.6638, 0.0139], ["N", 0.8264, 0.9973, 0.0145], ["N", 0.6632, 0.1644, 0.0148], ["N", 0.8308, 0.4991, 0.0131], ["N", 0.9979, 0.8369, 0.015], ["N", 0.9964, 0.3354, 0.015], ["Ga", 0.1669, 0.6665, 0.0587], ["Ga", 0.3325, 0.0002, 0.0594], ["Ga", 0.1656, 0.1665, 0.0587], ["Ga", 0.3331, 0.5003, 0.0587], ["Ga", 0.5001, 0.8333, 0.0586], ["Ga", 0.5007, 0.3332, 0.0582], ["Ga", 0.6662, 0.6665, 0.0583], ["Ga", 0.8322, 0.9993, 0.0585], ["Ga", 0.6666, 0.1667, 0.0589], ["Ga", 0.8332, 0.4998, 0.0578], ["Ga", 0.9995, 0.8342, 0.0589], ["Ga", 0.9998, 0.3342, 0.0588], ["N", 0.0, 0.5, 0.0734], ["N", 0.1667, 0.8333, 0.0734], ["N", 0.0, 0.0, 0.0734], ["N", 0.1667, 0.3333, 0.0734], ["N", 0.3333, 0.6667, 0.0734], ["N", 0.3333, 0.1667, 0.0734], ["N", 0.5, 0.5, 0.0734], ["N", 0.6667, 0.8333, 0.0734], ["N", 0.5, 0.0, 0.0734], ["N", 0.6667, 0.3333, 0.0734], ["N", 0.8333, 0.6667, 0.0734], ["N", 0.8333, 0.1667, 0.0734], ["Ga", 0.0, 0.5, 0.1178], ["Ga", 0.1667, 0.8333, 0.1178], ["Ga", 0.0, 0.0, 0.1178], ["Ga", 0.1667, 0.3333, 0.1178], ["Ga", 0.3333, 0.6667, 0.1178], ["Ga", 0.3333, 0.1667, 0.1178], ["Ga", 0.5, 0.5, 0.1178], ["Ga", 0.6667, 0.8333, 0.1178], ["Ga", 0.5, 0.0, 0.1178], ["Ga", 0.6667, 0.3333, 0.1178], ["Ga", 0.8333, 0.6667, 0.1178], ["Ga", 0.8333, 0.1667, 0.1178], ["N", 0.1667, 0.6667, 0.1323], ["N", 0.3333, 1.0, 0.1323], ["N", 0.1667, 0.1667, 0.1323], ["N", 0.3333, 0.5, 0.1323], ["N", 0.5, 0.8333, 0.1323], ["N", 0.5, 0.3333, 0.1323], ["N", 0.6667, 0.6667, 0.1323], ["N", 0.8333, 1.0, 0.1323], ["N", 0.6667, 0.1667, 0.1323], ["N", 0.8333, 0.5, 0.1323], ["N", 0.0, 0.8333, 0.1323], ["N", 1.0, 0.3333, 0.1323], ["Ga", 0.1667, 0.6667, 0.1766], ["Ga", 0.3333, 1.0, 0.1766], ["Ga", 0.1667, 0.1667, 0.1766], ["Ga", 0.3333, 0.5, 0.1766], ["Ga", 0.5, 0.8333, 0.1766], ["Ga", 0.5, 0.3333, 0.1766], ["Ga", 0.6667, 0.6667, 0.1766], ["Ga", 0.8333, 1.0, 0.1766], ["Ga", 0.6667, 0.1667, 0.1766], ["Ga", 0.8333, 0.5, 0.1766], ["Ga", 0.0, 0.8333, 0.1766], ["Ga", 1.0, 0.3333, 0.1766], ["N", 0.0, 0.5, 0.1912], ["N", 0.1667, 0.8333, 0.1912], ["N", 0.0, 0.0, 0.1912], ["N", 0.1667, 0.3333, 0.1912], ["N", 0.3333, 0.6667, 0.1912], ["N", 0.3333, 0.1667, 0.1912], ["N", 0.5, 0.5, 0.1912], ["N", 0.6667, 0.8333, 0.1912], ["N", 0.5, 0.0, 0.1912], ["N", 0.6667, 0.3333, 0.1912], ["N", 0.8333, 0.6667, 0.1912], ["N", 0.8333, 0.1667, 0.1912], ["Ga", 0.0, 0.5, 0.2355], ["Ga", 0.1667, 0.8333, 0.2355], ["Ga", 0.0, 0.0, 0.2355], ["Ga", 0.1667, 0.3333, 0.2355], ["Ga", 0.3333, 0.6667, 0.2355], ["Ga", 0.3333, 0.1667, 0.2355], ["Ga", 0.5, 0.5, 0.2355], ["Ga", 0.6667, 0.8333, 0.2355], ["Ga", 0.5, 0.0, 0.2355], ["Ga", 0.6667, 0.3333, 0.2355], ["Ga", 0.8333, 0.6667, 0.2355], ["Ga", 0.8333, 0.1667, 0.2355], ["N", 0.1667, 0.6667, 0.25], ["N", 0.3333, 1.0, 0.25], ["N", 0.1667, 0.1667, 0.25], ["N", 0.3333, 0.5, 0.25], ["N", 0.5, 0.8333, 0.25], ["N", 0.5, 0.3333, 0.25], ["N", 0.6667, 0.6667, 0.25], ["N", 0.8333, 1.0, 0.25], ["N", 0.6667, 0.1667, 0.25], ["N", 0.8333, 0.5, 0.25], ["N", 0.0, 0.8333, 0.25], ["N", 1.0, 0.3333, 0.25], ["H", 0.3333, 1.0, 0.2732], ["H", 0.1667, 0.1667, 0.2732], ["H", 0.3333, 0.5, 0.2732], ["H", 0.5, 0.8333, 0.2732], ["H", 0.6667, 0.6667, 0.2732], ["H", 0.6667, 0.1667, 0.2732], ["H", 0.8333, 0.5, 0.2732], ["H", 0.0, 0.8333, 0.2732], ["H", 1.0, 0.3333, 0.2732], ["O", 0.84, 0.1443, 0.6777], ["O", 0.1704, 0.5694, 0.8963], ["O", 0.6893, 0.3845, 0.6765], ["Ti", 0.1817, 0.6692, 0.6967], ["N", 0.6302, 0.4695, 0.8514], ["N", 0.4783, 0.749, 0.9001], ["Ti", 0.1196, 0.285, 0.7663], ["Ti", 0.1877, 0.5271, 0.9385], ["N", 0.1903, 0.6868, 0.7789], ["Ti", 0.8623, 0.5163, 0.6989], ["Ti", 0.6029, 0.1021, 0.8333], ["N", 0.6412, 0.7999, 0.9548], ["Ti", 0.3227, 0.3119, 0.9343], ["Ti", 0.2015, 0.8712, 0.7658], ["N", 0.1547, 0.3381, 0.9571], ["O", 0.4774, 0.6155, 0.727], ["O", 0.4975, 0.908, 0.8519], ["Ti", 0.9988, 0.1816, 0.9385], ["Ti", 0.9995, 0.5206, 0.7553], ["Ti", 0.8045, 0.6618, 0.7696], ["N", 0.8304, 0.6813, 0.682], ["O", 0.1669, 0.3385, 0.8109], ["O", 0.3381, 0.3511, 0.8541], ["Hf", 0.189, 0.5399, 0.8119], ["O", 0.3718, 0.0344, 0.7489], ["Ti", 0.9942, 0.6736, 0.9396], ["O", 0.8473, 0.1867, 0.9588], ["N", 0.8378, 0.8157, 0.7356], ["O", 0.0379, 0.4024, 0.7781], ["O", 0.0338, 0.1991, 0.858], ["O", 0.0096, 0.6701, 0.7267], ["Ti", 0.0327, 0.5979, 0.8691], ["O", 0.3146, 0.8185, 0.7276], ["Hf", 0.05, 0.0308, 0.8786], ["O", 0.6874, 0.0186, 0.7334], ["O", 0.3333, 0.5779, 0.8461], ["O", 0.5177, 0.8134, 0.7708], ["O", 0.4782, 0.4547, 0.6801], ["O", 0.6472, 0.7277, 0.8515], ["O", 0.6796, 0.5489, 0.7352], ["O", 0.378, 0.1589, 0.6789], ["O", 0.8727, 0.5418, 0.7818], ["O", 0.3061, 0.1563, 0.9581], ["O", 0.6731, 0.2881, 0.9571], ["O", 0.6627, 0.6428, 0.9094], ["Ti", 0.3488, 0.7807, 0.8755], ["Ti", 0.9751, 0.9835, 0.7633], ["Hf", 0.6626, 0.889, 0.8781], ["N", 0.9936, 0.1416, 0.7389], ["O", 0.464, 0.4672, 0.9576], ["N", 0.0322, 0.5341, 0.9556], ["Ti", 0.7448, 0.4324, 0.8187], ["O", 0.9092, 0.2601, 0.9032], ["Hf", 0.0172, 0.8523, 0.7022], ["O", 0.866, 0.4021, 0.7295], ["N", 0.3486, 0.6735, 0.9556], ["O", 0.1588, 0.9818, 0.9071], ["O", 0.2647, 0.9493, 0.8009], ["O", 0.3522, 0.5647, 0.7845], ["O", 0.6694, 0.832, 0.6802], ["N", 0.1767, 0.7472, 0.8483], ["Ti", 0.1089, 0.8628, 0.8277], ["Ti", 0.8208, 0.8392, 0.9383], ["O", 0.1808, 0.0573, 0.8413], ["O", 0.9577, 0.8469, 0.8512], ["Ti", 0.3046, 0.5006, 0.7041], ["O", 0.461, 0.3078, 0.7385], ["N", 0.6494, 0.6074, 0.7924], ["O", 0.6227, 0.3244, 0.7867], ["O", 0.1645, 0.3287, 0.6795], ["Hf", 0.5075, 0.5436, 0.8316], ["O", 0.4522, 0.9935, 0.9601], ["Ti", 0.3356, 0.6893, 0.7554], ["O", 0.0041, 0.8232, 0.7879], ["Ti", 0.7302, 0.2114, 0.9288], ["N", 0.0054, 0.5383, 0.6758], ["N", 0.8593, 0.7009, 0.9572], ["O", 0.6051, 0.0797, 0.7909], ["Ti", 0.5362, 0.1959, 0.757], ["N", 0.3436, 0.887, 0.9078], ["O", 0.1189, 0.9539, 0.7392], ["Hf", 0.4823, 0.4823, 0.7606], ["N", 0.3121, 0.6344, 0.6768], ["O", 0.8266, 0.9631, 0.7862], ["O", 0.2692, 0.3658, 0.7421], ["O", 0.644, 0.022, 0.9154], ["N", 0.5089, 0.9824, 0.6788], ["Ti", 0.5168, 0.6332, 0.9303], ["N", 0.9635, 0.0143, 0.9566], ["Ti", 0.6713, 0.9702, 0.7733], ["Ti", 0.5452, 0.298, 0.8759], ["O", 0.4823, 0.1544, 0.8482], ["O", 0.7499, 0.066, 0.8512], ["O", 0.6791, 0.2841, 0.8955], ["O", 0.1566, 0.8402, 0.9586], ["O", 0.408, 0.3581, 0.7992], ["Ti", 0.3741, 0.9894, 0.7037], ["N", 0.1975, 0.8601, 0.6807], ["O", 0.0477, 0.4363, 0.8493], ["O", 0.3324, 0.4737, 0.9115], ["O", 0.1305, 0.1304, 0.7847], ["N", 0.8493, 0.9145, 0.8972], ["Ti", 0.6714, 0.995, 0.6941], ["N", 0.1866, 0.5453, 0.7274], ["O", 0.8955, 0.5871, 0.8412], ["N", 0.0153, 0.0172, 0.6798], ["O", 0.5797, 0.1937, 0.7175], ["N", 0.9449, 0.6523, 0.8985], ["N", 0.7672, 0.2919, 0.8354], ["Hf", 0.2034, 0.4007, 0.8748], ["Ti", 0.4727, 0.8686, 0.934], ["Ti", 0.0121, 0.1658, 0.6969], ["O", 0.1451, 0.218, 0.9068], ["Ti", 0.8901, 0.2456, 0.861], ["O", 0.4228, 0.2764, 0.9061], ["Ti", 0.7011, 0.6988, 0.7092], ["Ti", 0.5161, 0.3158, 0.6982], ["Ti", 0.2803, 0.9853, 0.9342], ["Ti", 0.2499, 0.2335, 0.8196], ["Hf", 0.7962, 0.6713, 0.8716]]}, "definitions": "The barrier for holes is the channel's valence edge less the insulator's, and that for electrons is the insulator's conduction edge less the channel's. By our own rule, the glass's valence edge passes over one filled level for every 20 anions, which in oxides usually puts it 0.2 to 0.7 eV under the highest, and with nitrogen can put it further. Its conduction edge passes over up to as many empty levels that are spread over fewer than ten atoms.", "run_times": ["r²SCAN and HSE06 on the channel's crystal (4 atoms): 11 s on 16 vCPUs (Intel Xeon).", "melt, quench and vibrations of the glass with PET-MAD, 6 runs (107 atoms): 1,884 to 1,922 s each on 4 vCPUs (AMD EPYC).", "r²SCAN relaxation of the glass in the DFT code, with no result: 953 s on 16 vCPUs (Intel Xeon).", "r²SCAN relaxation of the glass in the DFT code, 5 runs (107 atoms): 453 to 634 s each on 16 vCPUs (Intel Xeon).", "levels of the glass in the DFT code, once with HSE06 and twice with dielectric-dependent PBE0, 5 runs (107 atoms): 403 to 906 s each on 16 vCPUs (AMD EPYC, Intel Xeon).", "melt and quench of the insulator on the channel with PET-MAD, 10 runs (288 atoms): 528 to 2,884 s each on 16 vCPUs (AMD EPYC, Intel Xeon).", "r²SCAN relaxation of the stack in the DFT code, 10 runs (378 atoms): 586 to 856 s each on 16 vCPUs (Intel Xeon)."]}